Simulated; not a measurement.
{"material": "amorphous SiO₂/largely crystalline HfO₂ with an oxide layer of 75% Pb and 25% Ta", "family": "dipole layers between amorphous silica and largely crystalline hafnia", "design": {"dopant": "Pb", "codopant": "Ta", "share": 25}, "added_cations_1e14_per_cm2": {"Pb": 5.44, "Ta": 1.81}, "method": "Learned potentials made this structure. NEP89 quenched the two films, and PET-MAD relaxed them, and then, with every mass set to 25 u, melted the middle of the stack at 5000 K, held it at 3200 K for 4.5 ps, cooled it to 1400 K in 9 ps and then to 100 K, and relaxed it. r²SCAN at 500 eV (PAW, Γ point, dipole correction) then relaxed it for up to 12 steps, towards 0.12 eV/Å. Atoms tagged 0 stayed where the potentials put them, and those tagged 2 moved as one body. The undoped stacks' and crystalline oxides' values were calculated beforehand in the DFT code, with the same PAW files. A threshold shift is the vacuum step of a blank, which is the same stack with a layer of HfO₂, less this stack's.", "check_against_measurements": "This method missed its check: for six elements, differences between mean shifts were 0.32 V off, where 0.25 was allowed and predicting no change gives 0.44. That supports a large change's direction, and not its size. The other quantities are unchecked. No measured shift was compared for Pb.", "limits": "There is no silicon channel, gate metal or fixed charge, and the layer was put at the interface by hand. The potentials have no explicit long-range electrostatics. PET-MAD's energies favour large dipoles more than r²SCAN's do, so it probably exaggerates differences between layers. The slab's free faces can set its gap. The melt's height is fixed by an assumed volume for each oxide, which the added thickness mostly repeats.", "note": "This is one small glass. Its step scatters from glass to glass by 0.6 to 1.2 V, depending on the layer, so only the mean of many is a prediction. A state's shares are as the DFT code divides it among the atoms, and another division would give other shares.", "zero_of_the_shifts": "The blank only adds HfO₂ to HfO₂, which should shift nothing, yet its vacuum step lies 0.26 ± 0.05 V from that of the stack with no layer, for an unknown cause. So the zero of these shifts is unsure by about that much, and those from the blank were mostly more negative than the measured ones.", "threshold_shift_of_all_cells_V": {"mean": -0.718, "standard_error": 0.073, "cells": 128, "mean_from_the_stack_with_no_layer": -0.453}, "r2SCAN": {"vacuum_step_hafnia_less_silica_eV": -0.685, "slab_gap_eV": 3.451, "highest_filled_state_shares": {"O": 0.95, "Si": 0.0, "Hf": 0.05, "Pb": 0.0, "Ta": 0.0}, "lowest_empty_state_shares": {"O": 0.4, "Si": 0.02, "Hf": 0.01, "Pb": 0.56, "Ta": 0.02}, "threshold_shift_V": -1.173, "largest_force_left_eV_per_angstrom": 0.05, "dopants": {"Pb": {"effective_coordination_number": 3.11, "oxygen_bond_angstrom": 2.304, "share_of_its_oxygens_on_Si": 0.56, "share_of_its_oxygens_on_Hf": 0.38}, "Ta": {"effective_coordination_number": 4.35, "oxygen_bond_angstrom": 1.891, "share_of_its_oxygens_on_Si": 0.0, "share_of_its_oxygens_on_Hf": 0.62}}, "Si_O_Si_bridges": 46, "oxygens_on_one_Si": 5, "O_O_bonds": 0}, "structure_from_the_learned_potentials": {"cell_angstrom": [10.5, 10.5, 30.0], "elements": "O O Si O Si O O O O O Si Si O O O O O O O Si O O Si O O O O O Si O O O O Si O Si O Si O O Si O O O Si O O O Si O Si Si Si Si Si O O O O O O O O O Si Si Si Si O Si O Si Hf O O O Hf Hf O O O O O O Hf Hf O O O O O O O O O O O O O O O Hf Hf O O Hf Hf O O Hf Hf O O O Hf O O Hf Hf Hf O Hf O O O O O Hf O O Hf Hf O Hf O O O O Hf Hf O O Hf Hf O O Pb Ta O O O Pb O O O Pb O O Ta Pb Pb O Pb", "tags": "0001001101111000001110110011010100000101011001001011111111001111100000001122122121212221211112212222221121111222212211221121211222112111121211121111111111111111111", "positions_angstrom": [[3.497, 2.172, 6.38], [4.709, 10.22, 8.707], [0.591, 2.062, 8.741], [7.592, 2.668, 9.599], [2.102, 1.363, 6.39], [1.678, 7.81, 5.282], [0.674, 2.194, 10.35], [3.124, 3.588, 11.742], [9.574, 1.588, 8.398], [8.657, 0.458, 10.59], [6.782, 4.032, 9.849], [10.479, 5.732, 12.063], [5.423, 3.71, 10.655], [1.025, 2.388, 5.724], [9.637, 4.157, 6.473], [4.038, 8.484, 5.934], [7.383, 0.137, 8.349], [5.687, 0.768, 6.54], [4.284, 8.375, 11.229], [4.319, 4.619, 11.436], [10.305, 6.04, 10.444], [10.448, 8.305, 9.015], [4.623, 1.006, 9.685], [7.467, 5.16, 10.889], [1.365, 6.654, 7.662], [8.922, 6.267, 8.093], [8.29, 7.635, 10.29], [2.396, 7.841, 9.91], [2.509, 8.99, 6.04], [4.801, 6.114, 17.213], [2.26, 10.498, 5.514], [3.264, 1.2, 10.549], [4.19, 7.248, 8.31], [8.236, 1.189, 9.217], [9.948, 6.637, 5.747], [6.011, 10.142, 7.681], [7.526, 5.428, 6.053], [4.125, 7.239, 9.937], [5.747, 3.474, 6.454], [5.79, 9.733, 12.952], [4.978, 2.168, 6.994], [9.106, 6.1, 12.905], [0.286, 4.122, 12.191], [4.911, 2.234, 8.637], [9.001, 5.64, 6.601], [5.797, 6.981, 9.983], [5.216, 6.1, 6.414], [1.629, 1.094, 7.938], [0.475, 2.547, 11.92], [0.963, 3.523, 8.101], [5.195, 8.289, 12.584], [9.509, 7.017, 9.415], [5.811, 0.767, 12.456], [3.18, 1.999, 11.977], [7.068, 6.783, 10.874], [3.665, 5.798, 10.581], [5.038, 5.071, 12.807], [1.737, 1.778, 12.67], [6.573, 4.87, 8.507], [2.074, 9.091, 7.592], [7.288, 1.366, 12.676], [5.752, 0.777, 10.81], [9.713, 1.822, 12.589], [4.449, 1.568, 12.9], [8.682, 0.627, 12.204], [6.244, 4.941, 6.9], [4.938, 7.596, 6.942], [1.471, 7.997, 8.588], [6.199, 8.6, 7.214], [1.042, 6.544, 6.063], [1.518, 5.007, 5.78], [0.704, 3.779, 6.499], [4.506, 6.42, 19.303], [8.072, 6.271, 17.217], [6.377, 6.487, 22.903], [9.877, 3.964, 22.713], [6.395, 3.684, 20.534], [8.126, 5.372, 23.195], [8.122, 9.251, 24.649], [6.366, 10.274, 19.122], [6.377, 3.963, 22.711], [4.57, 7.846, 20.798], [2.876, 6.487, 22.905], [6.385, 2.257, 18.945], [4.626, 5.373, 23.195], [1.125, 0.124, 23.181], [8.13, 6.812, 24.715], [4.666, 5.109, 20.933], [9.876, 1.244, 22.895], [2.777, 5.073, 19.075], [9.972, 5.076, 19.094], [8.117, 2.557, 20.801], [1.14, 7.815, 20.939], [4.624, 9.252, 24.653], [4.626, 6.811, 24.718], [1.134, 5.091, 21.087], [6.373, 9.215, 22.7], [4.624, 3.998, 24.664], [9.876, 6.49, 22.893], [4.624, 1.556, 24.71], [9.876, 9.218, 22.698], [6.377, 7.962, 24.286], [1.128, 6.392, 19.51], [4.618, 10.336, 21.057], [2.876, 9.213, 22.699], [8.25, 6.419, 19.338], [9.862, 3.712, 20.563], [2.953, 2.387, 18.934], [8.129, 10.337, 21.051], [1.125, 5.372, 23.194], [9.876, 7.96, 24.28], [1.127, 3.998, 24.666], [1.126, 1.556, 24.712], [6.215, 1.069, 14.962], [2.876, 7.961, 24.286], [2.875, 1.239, 22.894], [6.346, 5.874, 15.008], [8.114, 1.036, 19.39], [9.876, 2.706, 24.293], [6.376, 2.705, 24.291], [9.973, 7.571, 19.043], [1.125, 1.069, 19.283], [8.125, 3.998, 24.668], [8.108, 5.103, 20.98], [2.874, 3.963, 22.71], [2.799, 7.564, 19.008], [1.126, 10.351, 21.039], [4.624, 0.123, 23.179], [1.121, 6.811, 24.715], [6.376, 1.239, 22.897], [4.633, 1.057, 19.405], [2.884, 3.72, 20.558], [8.126, 1.556, 24.714], [2.856, 8.979, 20.587], [6.374, 7.391, 19.139], [4.644, 2.576, 20.797], [8.178, 7.85, 20.811], [1.124, 9.251, 24.652], [9.906, 8.98, 20.592], [8.126, 0.126, 23.18], [9.893, 10.382, 19.136], [6.491, 4.885, 18.867], [6.373, 8.881, 20.584], [2.876, 2.705, 24.289], [8.096, 1.023, 17.189], [9.044, 9.734, 12.889], [8.378, 8.004, 14.06], [6.504, 5.381, 16.885], [6.617, 3.522, 16.325], [1.21, 6.591, 12.66], [6.61, 7.394, 12.369], [1.947, 8.545, 12.113], [1.125, 1.361, 17.182], [1.118, 2.58, 20.682], [2.858, 10.386, 19.136], [9.803, 2.514, 16.702], [4.642, 1.149, 17.253], [9.767, 2.385, 18.912], [6.381, 1.646, 16.613], [2.919, 2.529, 16.714], [7.231, 4.437, 13.436], [4.158, 7.833, 13.711], [3.985, 5.906, 14.707]]}, "structure_after_r2SCAN": {"cell_angstrom": [10.5, 10.5, 30.0], "elements": "O O Si O Si O O O O O Si Si O O O O O O O Si O O Si O O O O O Si O O O O Si O Si O Si O O Si O O O Si O O O Si O Si Si Si Si Si O O O O O O O O O Si Si Si Si O Si O Si Hf O O O Hf Hf O O O O O O Hf Hf O O O O O O O O O O O O O O O Hf Hf O O Hf Hf O O Hf Hf O O O Hf O O Hf Hf Hf O Hf O O O O O Hf O O Hf Hf O Hf O O O O Hf Hf O O Hf Hf O O Pb Ta O O O Pb O O O Pb O O Ta Pb Pb O Pb", "tags": "0001001101111000001110110011010100000101011001001011111111001111100000001122122121212221211112212222221121111222212211221121211222112111121211121111111111111111111", "positions_angstrom": [[3.497, 2.172, 6.38], [4.709, 10.22, 8.707], [0.591, 2.062, 8.741], [7.594, 2.666, 9.601], [2.102, 1.363, 6.39], [1.678, 7.81, 5.282], [0.687, 2.189, 10.345], [3.151, 3.607, 11.784], [9.574, 1.588, 8.398], [8.663, 0.447, 10.581], [6.784, 4.032, 9.851], [10.49, 5.714, 12.049], [5.42, 3.711, 10.642], [1.025, 2.388, 5.724], [9.637, 4.157, 6.473], [4.038, 8.484, 5.934], [7.383, 0.137, 8.349], [5.687, 0.768, 6.54], [4.303, 8.397, 11.213], [4.354, 4.624, 11.466], [10.311, 6.021, 10.431], [10.448, 8.305, 9.015], [4.63, 1.007, 9.688], [7.473, 5.159, 10.88], [1.365, 6.654, 7.662], [8.922, 6.267, 8.093], [8.303, 7.628, 10.298], [2.405, 7.834, 9.903], [2.509, 8.99, 6.04], [4.941, 6.04, 17.255], [2.26, 10.498, 5.514], [3.28, 1.225, 10.556], [4.19, 7.248, 8.31], [8.236, 1.189, 9.217], [9.948, 6.637, 5.747], [6.011, 10.142, 7.681], [7.526, 5.428, 6.053], [4.133, 7.25, 9.942], [5.747, 3.474, 6.454], [5.778, 9.732, 12.96], [4.978, 2.168, 6.994], [9.119, 6.079, 12.89], [0.287, 4.103, 12.194], [4.911, 2.234, 8.637], [9.001, 5.64, 6.601], [5.812, 6.997, 9.965], [5.216, 6.1, 6.414], [1.629, 1.094, 7.938], [0.487, 2.528, 11.918], [0.963, 3.523, 8.101], [5.205, 8.285, 12.574], [9.514, 7.012, 9.417], [5.826, 0.757, 12.45], [3.204, 2.016, 11.988], [7.072, 6.781, 10.869], [3.698, 5.821, 10.634], [5.11, 5.035, 12.829], [1.758, 1.779, 12.667], [6.573, 4.87, 8.507], [2.074, 9.091, 7.592], [7.304, 1.35, 12.664], [5.763, 0.765, 10.805], [9.734, 1.786, 12.578], [4.478, 1.574, 12.904], [8.692, 0.601, 12.197], [6.244, 4.941, 6.9], [4.938, 7.596, 6.942], [1.471, 7.997, 8.588], [6.199, 8.6, 7.214], [1.042, 6.544, 6.063], [1.518, 5.007, 5.78], [0.704, 3.779, 6.499], [4.666, 6.301, 19.352], [8.23, 6.174, 17.241], [6.547, 6.336, 22.938], [10.047, 3.813, 22.748], [6.56, 3.557, 20.568], [8.296, 5.221, 23.23], [8.292, 9.1, 24.684], [6.535, 10.159, 19.144], [6.547, 3.812, 22.746], [4.736, 7.708, 20.838], [3.046, 6.336, 22.939], [6.55, 2.148, 18.967], [4.796, 5.222, 23.23], [1.295, -0.027, 23.216], [8.3, 6.661, 24.75], [4.839, 4.97, 20.965], [10.046, 1.093, 22.93], [2.946, 4.944, 19.112], [10.138, 4.944, 19.126], [8.278, 2.42, 20.84], [1.3, 7.677, 20.983], [4.794, 9.101, 24.687], [4.796, 6.66, 24.753], [1.3, 4.952, 21.118], [6.543, 9.064, 22.734], [4.794, 3.847, 24.699], [10.046, 6.339, 22.928], [4.794, 1.405, 24.744], [10.046, 9.067, 22.732], [6.547, 7.811, 24.32], [1.292, 6.268, 19.557], [4.79, 10.195, 21.08], [3.046, 9.062, 22.733], [8.417, 6.296, 19.368], [10.027, 3.585, 20.606], [3.116, 2.265, 18.988], [8.294, 10.196, 21.073], [1.295, 5.221, 23.228], [10.046, 7.809, 24.315], [1.297, 3.847, 24.7], [1.296, 1.405, 24.746], [6.357, 1.025, 15.011], [3.046, 7.81, 24.321], [3.045, 1.088, 22.928], [6.453, 5.826, 15.036], [8.283, 0.914, 19.424], [10.046, 2.555, 24.328], [6.546, 2.554, 24.326], [10.141, 7.448, 19.073], [1.291, 0.943, 19.328], [8.295, 3.847, 24.702], [8.269, 4.966, 21.003], [3.044, 3.812, 22.745], [2.956, 7.446, 19.057], [1.292, 10.211, 21.062], [4.794, -0.028, 23.214], [1.291, 6.66, 24.75], [6.546, 1.088, 22.932], [4.798, 0.932, 19.441], [3.052, 3.593, 20.604], [8.296, 1.405, 24.748], [3.02, 8.849, 20.622], [6.537, 7.284, 19.169], [4.815, 2.437, 20.837], [8.344, 7.71, 20.839], [1.294, 9.1, 24.686], [10.069, 8.847, 20.623], [8.296, -0.025, 23.215], [10.059, 10.256, 19.162], [6.646, 4.775, 18.886], [6.539, 8.757, 20.613], [3.046, 2.554, 24.324], [8.267, 0.967, 17.219], [9.048, 9.705, 12.877], [8.408, 7.968, 14.065], [6.645, 5.308, 16.93], [6.751, 3.459, 16.355], [1.22, 6.568, 12.647], [6.615, 7.392, 12.359], [1.972, 8.519, 12.154], [1.288, 1.292, 17.224], [1.284, 2.446, 20.724], [3.026, 10.261, 19.167], [9.975, 2.461, 16.764], [4.79, 1.077, 17.288], [9.938, 2.261, 18.964], [6.536, 1.577, 16.665], [3.075, 2.48, 16.785], [7.302, 4.393, 13.452], [4.174, 7.786, 13.685], [4.104, 5.875, 14.756]]}, "run_times": ["melt and quench of 2 cells with the learned potential PET-MAD, 64 runs (163 atoms): 2,686 to 6,185 s each on 4 vCPUs (AMD EPYC).", "r²SCAN relaxation, 128 runs (163 atoms): 104 to 767 s each on 16 vCPUs (AMD EPYC, Intel Xeon).", "HSE06 single point, 4 runs (163 atoms): 394 to 766 s each on 16 vCPUs (AMD EPYC, Intel Xeon)."]}